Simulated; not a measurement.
{"fragment": "SiHOC(CH3)(CHC(CH3)(O))", "formula": "SiC5H8O2", "face": "CsCl-type RuSi(110)", "about": "Part of a network of reactions for the thermal atomic layer deposition of RuSi on itself. The slab was cut from the crystal at rev-vdW-DF2's lattice (a = 2.931 Å), and is 6.3 Å thick, with its lowest 50% of atoms held and Ru and Si outermost. In rev-vdW-DF2 it had the lowest surface energy of 8 endings of 5 low-index faces that aren't polar, each in its smallest cell, at chemical potentials midway between those of the film's equilibria with its two neighbouring solids. In rev-vdW-DF2's tests of this slab with Cl, CO and an adatom, a finer k-mesh than the energies' moved an energy of adsorption by up to 0.03 eV (1.5%), a wider cell (where the site was the same) by 0.02 eV (1.1%), and more held layers by 0.04 eV (2.2%), where the percentages are of those energies' mean size. The film is taken to be this form of the crystal, though it may grow in another, or be amorphous.", "method": "Plane-wave PAW DFT. rev-vdW-DF2 made the structures and vibrations, from starts that learned potentials proposed, and r²SCAN+rVV10, optB88-vdW and RPBE are single points on those structures. optB88-vdW is close kin to rev-vdW-DF2, so their agreement shows little, and RPBE has no dispersion, so it binds large fragments too weakly. A star marks what is adsorbed. Each fragment is alone in its cell on a clean face, where a film that grows is crowded and rough. Energies are electronic, with no zero-point energy unless they say so. The slab is Ru32Si32, with its lowest 32 atoms held, in a cell of 0.97 nm² by 22.5 Å, with a dipole correction. Its k-mesh is 2×2 shifted for structures and 3×3 for energies, which are extrapolated from a Gaussian smearing of 0.2 eV. Each energy had a search for lower electronic states. rev-vdW-DF2's also tested for a magnet, and the other methods have spin only where it found one. Free molecules and solids were relaxed in rev-vdW-DF2 too, in cells and meshes of their own, and each method has one cutoff for them and the slab. Atoms count as bonded within 1.22 times the sum of their covalent radii plus 0.1 Å, and hollows of different stacking aren't told apart. Wavenumbers are with the slab held still, so by the reduced mass the stretch of a bond to one of its atoms is too low, by up to about half where that atom is much the lighter.", "search": "The learned potential PET-MAD relaxed 112 starts, which were made by docking it at random sites. It then tried 96 changes to the lowest. Another learned potential relaxed 144 more starts. DFT relaxed 5 of the proposed structures.", "known_errors": ["Against 9 binding energies of H, O and small molecules on Ru, Rh and Ir, derived from measurements, the mean absolute error was 0.33 eV (29% of the mean size) in rev-vdW-DF2, 0.49 (43%) in r²SCAN+rVV10, 0.33 (29%) in optB88-vdW and 0.29 (25%) in RPBE. In rev-vdW-DF2, all of them were too strong. RPBE's error is mostly that of NH₃ and two alkanes, which it binds too weakly or not at all. In rev-vdW-DF2, 7 differences between them of over 0.2 eV (0.61 on average) were 25% off, and 100% had the right sign. So rev-vdW-DF2 missed our pass mark (0.2 eV and 25%, with differences under 50% off and 85% right in sign). Trends between faces are barely tested. No measured case had a halogen, a precursor or a large ligand, or was on Mo or a compound.", "A random 75 early fragments were searched again, about three times as hard and from another seed. In rev-vdW-DF2 that found a state over 0.1 eV lower (3% of a mean formation energy) in 6 of them, by at most 0.8 eV. The larger ones among them had had about 50 to 65 starts on PET-MAD, where later ones have 112."], "first_starts_that_became_something_else_on_PET-MAD": {"cyclo[C(CH3)CHC(CH3)OSiHO]*": 7, "SiOC(CH3)(CHC(CH3)(O))* + H*": 4, "cyclo[C(CH3)(CHC(CH3)(O))OSiH]*": 4, "cyclo[C(CH3)CHC(CH3)OSiO]* + H*": 2, "others": 3}, "formation_energy_eV": {"reaction": "5 CH4(g) + 2 H2O(g) + SiH4(g) → SiHOC(CH3)(CHC(CH3)(O))* + 10 H2(g)", "rev-vdW-DF2": 3.42, "r²SCAN+rVV10": 4.1, "optB88-vdW": 3.36, "RPBE": 6.25, "range": "2.89 eV, 67% of their mean size (0.74 eV without RPBE)", "signs": "agree"}, "in_rev-vdW-DF2": {"bonded": "C to 1 Ru (×2); O to 1 Si; Si to 2 Ru and 1 Si", "bonds_to_the_slab_Å": {"C5–Ru(s)": [2.25], "O6–Si(s)": [1.7], "C7–Ru(s)": [2.33], "Si15–Ru(s)": [2.39, 2.43], "Si15–Si(s)": [2.75]}, "own_bonds_Å": {"C1–C5": 1.52, "C5–O6": 1.44, "C5–C7": 1.51, "C7–C9": 1.4, "C9–C10": 1.49, "C9–O14": 1.33, "O14–Si15": 1.75, "Si15–H16": 1.5}, "bader_charge_e": -0.62, "bader_charges_e": {"C1": 0.04, "C5": 0.32, "O6": -1.28, "C7": -0.11, "C9": 0.6, "C10": 0.01, "O14": -1.36, "Si15": 1.6}, "work_function_eV": {"clean": 5.14, "with_it": 4.48}, "d_band_centre_of_the_bonded_atoms_when_clean_eV": -1.33, "largest_move_of_a_slab_atom_Å": 0.36, "poses_and_their_eV_above_it_on_the_structures_mesh": [["C to 1 Ru (×2); O to 1 Si; Si to 2 Ru and 1 Si", 0.0], ["O to 1 Si; C to 1 Ru (×2); Si to 2 Ru and 1 Si", 0.08], ["O to 1 Ru; C to 1 Ru; Si to 2 Ru and 1 Si", 0.1], ["C to 1 Ru (×2); O to 1 Si; C to 1 Si; Si to 2 Ru and 2 Si", 0.21], ["O to 1 Si; C to 1 Ru; C to 1 Si; Si to 2 Ru and 2 Si", 0.26]], "structure_Å": "C1 0.00 0.00 3.12; H2 0.75 -0.79 3.17; H3 -0.98 -0.46 2.96; H4 -0.02 0.53 4.09; C5 0.31 1.00 2.02; O6 -0.72 1.99 1.96; C7 1.58 1.79 2.19; H8 1.40 2.80 2.57; C9 2.83 1.28 2.59; C10 3.88 2.12 3.25; H11 3.67 3.19 3.15; H12 4.87 1.89 2.83; H13 3.90 1.85 4.32; O14 3.07 -0.03 2.55; Si15 4.33 -1.01 1.83; H16 4.97 -1.56 3.08; Ru(s) 0.29 0.07 -0.03; Si(s) -0.69 2.45 0.32; Ru(s) 2.02 2.36 -0.02; Si(s) 2.77 -0.03 -0.20; Ru(s) 3.66 -2.38 -0.05; Ru(s) 5.36 -0.01 -0.08"}, "run_times": ["a search for a fragment's poses with the learned potential PET-MAD (80 atoms): 584 s on 16 vCPUs (Intel Xeon).", "relaxations with a learned potential, and not DFT (80 atoms): 27 s on one shared H100.", "rev-vdW-DF2 relaxation of a slab, 6 runs (64 to 80 atoms): 22 to 249 s each on 16 vCPUs (AMD EPYC, Intel Xeon).", "rev-vdW-DF2 single point on a slab, with a search for lower electronic states, 3 runs (64 to 80 atoms): 13 to 361 s each on 16 vCPUs (AMD EPYC, Intel Xeon).", "r²SCAN+rVV10 single point on a slab, with a search for lower electronic states, 2 runs (64 to 80 atoms): 57 to 238 s each on 16 vCPUs (AMD EPYC, Intel Xeon).", "optB88-vdW single point on a slab, with a search for lower electronic states, 2 runs (64 to 80 atoms): 25 to 30 s each on 16 vCPUs (AMD EPYC).", "RPBE single point on a slab, with a search for lower electronic states, 2 runs (64 to 80 atoms): 15 to 27 s each on 16 vCPUs (AMD EPYC).", "rev-vdW-DF2 force constants of an adsorbate by finite differences in the DFT code, 3 runs (80 atoms): 251 to 747 s each on 16 vCPUs (AMD EPYC, Intel Xeon)."]}